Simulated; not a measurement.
{"formula": "BaOs2P2", "space_group": "I4/mmm", "property": "relaxed structure and formation energy", "method": {"name": "r²SCAN", "program": "our DFT code", "known_error": "On compounds other than oxides and halides in our tests, it missed measured formation enthalpies by 0.06 eV per atom and volumes by 1.6% on average. Its competing phases and elements may have used any of our builds. Put on one zero, their energies agreed within 0.13 meV per atom in nine of ten, but about one magnetic run in fifty ended in another state."}, "notes": ["A learned potential took the relaxation's first steps, and DFT finished it. No distortion of lower symmetry was looked for, except any that an order of spins or orbitals brings, so the crystal may be unstable against one.", "The values with spin–orbit coupling rest on a further run, with no atom moved. All the others leave it out. In our tests on six compounds, our DFT code and VASP differed by 0.01 eV per atom on average in the coupling's effect on the formation energy.", "The hull is built from a list of measured and predicted phases of these elements, in the same method. Most of those were relaxed by a learned potential and then loosely by DFT, which in a few left the potential's cell as it was.", "In our tests the cohesive energies of 22 transition metals missed by 0.4 eV per atom on average, and a compound carries its elements' errors in proportion.", "The states at the Fermi level are averaged over about 0.1 eV.", "The formation energy is relative to bcc Ba, hcp Os and black P (measured enthalpies usually start from red P or else from white P, which lies higher).", "Our list of phases has no other structure of this formula, so none was compared."], "structure": {"cell": {"a": 4.052, "c": 12.276}, "sites": [["Ba", "2a", 0, 0, 0], ["Os", "4d", 0, 0.5, 0.25], ["P", "4e", 0, 0, 0.3435]], "relaxed_in": "r²SCAN", "before_relaxation": {"source": "a calculated one from the Materials Project", "space_group": "I4/mmm", "cell": {"a": 4.059, "c": 12.327}, "sites": [["Ba", "2a", 0, 0, 0], ["Os", "4d", 0, 0.5, 0.25], ["P", "4e", 0, 0, 0.3429]]}}, "values": {"formation_energy_eV_per_atom": -0.808, "energy_above_hull_meV_per_atom": 0, "cohesive_energy_eV_per_atom": 5.82, "band_gap_eV": 0.0, "states_at_fermi_level_per_eV_per_atom": 0.34, "unenhanced_sommerfeld_coefficient_mJ_per_K2_per_mol_of_atoms": 0.8, "density_g_per_cm3": 9.55, "volume_Å3_per_atom": 20.16, "magnetic_order": "none", "formation_energy_with_spin_orbit_eV_per_atom": -0.784, "band_gap_with_spin_orbit_eV": 0.0, "states_at_fermi_level_with_spin_orbit_per_eV_per_atom": 0.35, "dimensions_of_bonding": 3, "is_polar": false, "nearest_neighbours_Å": {"Os–P": 2.33, "Ba–P": 3.45}, "neighbours": {"Ba": "8 P at 3.45 Å [BaP₈ cube]", "Os": "4 P at 2.33 Å and 4 Os at 2.87 Å [OsP₄ tetrahedron, angles 104 to 121°]", "P": "4 Os at 2.33 Å and 4 Ba at 3.45 Å"}, "shortest_distances_of_other_pairs_Å": {"Ba–Os": 3.68}, "lowest_mixture_of_other_formulas": [{"formula": "BaP", "space_group": "P-62m", "share_of_atoms": 0.4, "formation_energy_eV_per_atom": -1.236, "structure_is_by_analogy": true}, {"formula": "OsP2", "space_group": "Pnnm", "share_of_atoms": 0.3, "formation_energy_eV_per_atom": -0.607, "structure_is_from": "the Materials Project"}, {"formula": "Os", "share_of_atoms": 0.3}], "energy_above_that_mixture_meV_per_atom": -132}, "notes_on_the_results": {"notes": ["Through its 8 P, Ba shares faces with 4 Ba, edges with 4 Ba and 8 Os, and corners with 16 Os. Through its 4 P, Os shares edges with 4 Ba and 4 Os, and corners with 8 Ba and 4 Os (Os–P–Os 121°).", "The relaxed crystal is itself among the listed phases, one from the Materials Project, and the Materials Project or the COD lists a sample in its space group.", "No lower state came from starting with parallel spins."]}, "run_times": {"relaxation_and_ground_state": ["Our DFT code, r²SCAN single point, 5 runs (5 atoms): from 5 s (288 k-points, light settings) to 7 s (288 k-points, spin-polarised, light settings) on 4 vCPUs (AMD EPYC), summing to 30 s.", "Our DFT code, r²SCAN relaxation (5 atoms, 400 k-points, 4 steps): 10 s on 4 vCPUs (AMD EPYC).", "Our DFT code, r²SCAN single point with band energies (5 atoms, 512 k-points, bands at 187 k-points): 14 s on 4 vCPUs (AMD EPYC).", "Our DFT code, r²SCAN single point with density of states (5 atoms, 243 k-points, 1,944-point k-mesh for the density of states): 11 s on 4 vCPUs (AMD EPYC).", "Our DFT code, r²SCAN+SOC single point with density of states (5 atoms, 243 k-points, 1,944-point k-mesh for the density of states): 13 s on 16 vCPUs (AMD EPYC).", "Together these used 7.8 vCPU-minutes."]}}